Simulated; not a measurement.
{"material": "amorphous Ge₀.₆Al₀.₄O₁.₃₁N₀.₃₃ on 4H-SiC", "family": "amorphous insulators on GaN and silicon carbide", "design": {"channel": "4H-SiC", "host": "Ge", "guest": "Al", "share": 0.4, "nitrogen": 0.2}, "what": "one cell of amorphous Ge₀.₆Al₀.₄O₁.₃₁N₀.₃₃", "formula": "Al18Ge27N14O60", "method": "Quenched from the melt with the learned potential PET-MAD, which also gave the vibrations, and relaxed with its cell in r²SCAN (our DFT code). The gap with vibrations is from one snapshot, so its difference from the gap at rest is noisy. A gap is at Γ. It passes over one filled level for every 20 anions, and up to as many empty ones that are spread over fewer than ten atoms. The optical permittivity is from r²SCAN in VASP.", "check_against_measurements": {"summary": "Barriers for holes were compared with 18 photoemission values from three groups, mostly of simple oxides on GaN. A change of insulator within one group's values was 0.63 eV off, against 1.03 eV for predicting no change, but among the metal oxides alone it was hardly better than predicting no change. Barriers for electrons failed the same check (1.6 eV off, no better than no change), and oxynitrides, the interface's own dipole and the other properties are unchecked.", "properties": {"barrier for holes": {"bar": "missed, with an error in a change of 0.63 eV, where 0.5 was allowed and predicting no change gives 1.03", "least_change_taken_as_resolved": "0.65 eV"}}, "failed": {"barrier for electrons": "an error in a change of 1.63 eV, against a bar of 0.50 and 1.60 for predicting no change"}}, "known_limit": "Against 12 measured cases on GaN and SiC, ten of this method's conduction edges were within about 0.8 eV, as often high as low. MgO's was about 3 eV too low, and that of an oxide of Al and Ti 1.5 eV too high. So a change in the barrier for electrons between insulators was no better than predicting none.", "caveats": ["By our own rule, a cell is partly crystallised if its cations' strongest Bragg peak is over half a perfect crystal's. Glassy ones have 0.15 to 0.4 of it, and some lie between.", "The hybrid's gaps of these glasses can miss those of real films by about 2 eV either way. Silica's is 9.9 eV against a measured 8.9 (Afanas'ev and Stesmans, 2000), and MgO's barriers on GaN are 2.3 eV for holes and 0.1 for electrons, against a measured 1.2 and 2.8 (Supardan and colleagues, 2019)."], "quench_ps": 14.4, "partly_crystallised": false, "density_g_cm3": 3.64, "optical_permittivity_zz": 3.035, "gap_ev": {"r2scan": 3.017, "hse06": 4.104, "dielectric_dependent_pbe0": 5.616, "dielectric_dependent_pbe0_with_vibrations": 5.514}, "cations": {"Al": {"anions_around": 4.278, "median_bond_angstrom": 1.797}, "Ge": {"anions_around": 4.0, "median_bond_angstrom": 1.781}}, "largest_force_left_ev_angstrom": 0.015, "structure_from_learned_potential": {"lattice_angstrom": [[11.81, 0.0, 0.0], [0.0, 11.81, 0.0], [0.0, 0.0, 11.81]], "sites_fractional": [["N", 0.7309, 0.6004, 0.3097], ["O", 0.912, 0.1032, 0.9978], ["N", 0.3651, 0.3545, 0.1965], ["O", 0.6075, 0.4229, 0.1329], ["O", 0.7325, 0.5166, 0.5432], ["O", 0.0243, 0.9979, 0.4726], ["O", 0.1052, 0.7683, 0.5285], ["Ge", 0.1294, 0.2271, 0.4907], ["O", 0.5271, 0.3073, 0.3267], ["O", 0.1587, 0.0427, 0.0561], ["O", 0.9854, 0.2357, 0.4998], ["N", 0.5568, 0.6804, 0.1493], ["O", 0.0174, 0.3494, 0.3065], ["N", 0.3559, 0.5758, 0.0833], ["Ge", 0.0857, 0.4032, 0.9163], ["O", 0.4646, 0.7627, 0.9465], ["Ge", 0.6525, 0.5624, 0.1853], ["Ge", 0.407, 0.6305, 0.9551], ["O", 0.1089, 0.5688, 0.3951], ["Ge", 0.5823, 0.0286, 0.7131], ["O", 0.5694, 0.3292, 0.5604], ["Ge", 0.2931, 0.4237, 0.8252], ["Ge", 0.5215, 0.2296, 0.4611], ["Al", 0.8656, 0.5659, 0.9854], ["Ge", 0.3231, 0.0759, 0.4047], ["O", 0.1843, 0.1645, 0.6187], ["Al", 0.5597, 0.8016, 0.0616], ["O", 0.7979, 0.2162, 0.3172], ["O", 0.4992, 0.665, 0.6454], ["Al", 0.2249, 0.7993, 0.2335], ["Al", 0.8807, 0.2451, 0.9871], ["Al", 0.0592, 0.4877, 0.2831], ["O", 0.2599, 0.563, 0.625], ["O", 0.1356, 0.9002, 0.2893], ["Ge", 0.0098, 0.0539, 0.0896], ["Ge", 0.9285, 0.2461, 0.2501], ["Al", 0.0973, 0.0968, 0.7253], ["O", 0.8162, 0.5159, 0.8591], ["O", 0.3409, 0.0326, 0.7143], ["N", 0.3686, 0.5633, 0.8275], ["Ge", 0.7537, 0.1357, 0.4312], ["O", 0.2099, 0.8983, 0.9033], ["Al", 0.3637, 0.6534, 0.6954], ["N", 0.1836, 0.136, 0.3766], ["O", 0.8908, 0.3024, 0.1211], ["Al", 0.1848, 0.8318, 0.7717], ["O", 0.6427, 0.3894, 0.7393], ["O", 0.8528, 0.9004, 0.907], ["N", 0.6899, 0.7718, 0.5309], ["Ge", 0.2806, 0.4402, 0.102], ["Ge", 0.7753, 0.9014, 0.5508], ["O", 0.5257, 0.9337, 0.1177], ["Al", 0.5224, 0.2997, 0.7256], ["Al", 0.3622, 0.9208, 0.6214], ["O", 0.9591, 0.1313, 0.7083], ["O", 0.5204, 0.1552, 0.6738], ["N", 0.2365, 0.379, 0.9663], ["O", 0.3815, 0.0697, 0.9992], ["Ge", 0.7737, 0.3844, 0.8166], ["O", 0.1111, 0.9397, 0.6919], ["O", 0.0158, 0.5124, 0.9933], ["Al", 0.2433, 0.0509, 0.9289], ["Ge", 0.8706, 0.8243, 0.0409], ["O", 0.1278, 0.6973, 0.7862], ["O", 0.0066, 0.5741, 0.611], ["O", 0.0064, 0.9041, 0.0636], ["O", 0.387, 0.0661, 0.2671], ["Ge", 0.5147, 0.3133, 0.166], ["Al", 0.8589, 0.6777, 0.2616], ["O", 0.4913, 0.2522, 0.8705], ["O", 0.3301, 0.7195, 0.2901], ["O", 0.7691, 0.2282, 0.5493], ["O", 0.7151, 0.9965, 0.6552], ["O", 0.8449, 0.3581, 0.6853], ["Ge", 0.2964, 0.4166, 0.5765], ["O", 0.1576, 0.4997, 0.1662], ["Al", 0.9034, 0.2323, 0.6229], ["O", 0.9848, 0.3035, 0.8995], ["Ge", 0.5965, 0.7713, 0.6506], ["O", 0.1771, 0.138, 0.8392], ["O", 0.9416, 0.6971, 0.0008], ["Ge", 0.7514, 0.6348, 0.4579], ["O", 0.607, 0.1143, 0.4281], ["O", 0.8009, 0.9951, 0.438], ["O", 0.6955, 0.8208, 0.0087], ["Ge", 0.0211, 0.6495, 0.4804], ["O", 0.899, 0.8624, 0.6217], ["Ge", 0.7067, 0.8975, 0.8806], ["O", 0.2931, 0.8869, 0.1256], ["N", 0.603, 0.0219, 0.8685], ["Al", 0.7118, 0.3805, 0.5931], ["N", 0.8915, 0.6968, 0.4202], ["Ge", 0.5221, 0.136, 0.9528], ["O", 0.7571, 0.2763, 0.9125], ["O", 0.4843, 0.5404, 0.3012], ["N", 0.1434, 0.4458, 0.7784], ["N", 0.9898, 0.0989, 0.2343], ["O", 0.3899, 0.4431, 0.4729], ["O", 0.3093, 0.796, 0.6918], ["O", 0.1757, 0.3668, 0.5102], ["Ge", 0.4261, 0.6409, 0.2128], ["Al", 0.06, 0.621, 0.0926], ["Ge", 0.1179, 0.5756, 0.7042], ["Al", 0.3359, 0.1675, 0.651], ["O", 0.327, 0.9475, 0.4806], ["Al", 0.4178, 0.4169, 0.3351], ["O", 0.5127, 0.9059, 0.6471], ["N", 0.3585, 0.3364, 0.7033], ["Ge", 0.0807, 0.0276, 0.3377], ["O", 0.9739, 0.5927, 0.2115], ["O", 0.8448, 0.8049, 0.1843], ["O", 0.7677, 0.5771, 0.0908], ["Ge", 0.3968, 0.9938, 0.1399], ["Al", 0.1566, 0.8783, 0.0437], ["O", 0.5502, 0.1865, 0.0932], ["N", 0.3813, 0.1856, 0.4958], ["Ge", 0.033, 0.8898, 0.5695], ["O", 0.1502, 0.7394, 0.1113], ["O", 0.6658, 0.7948, 0.7801]]}, "structure_after_r2scan": {"lattice_angstrom": [[12.12, 0.207, 0.032], [0.207, 11.462, -0.269], [0.032, -0.269, 11.84]], "sites_fractional": [["N", 0.7379, 0.6015, 0.3058], ["O", 0.9133, 0.1056, 0.001], ["N", 0.3683, 0.358, 0.1969], ["O", 0.6126, 0.4156, 0.1393], ["O", 0.7292, 0.5055, 0.5343], ["O", 0.0159, 0.004, 0.4715], ["O", 0.0998, 0.7728, 0.5306], ["Ge", 0.1291, 0.2321, 0.4972], ["O", 0.5236, 0.3055, 0.3278], ["O", 0.1541, 0.0481, 0.0564], ["O", 0.9888, 0.2501, 0.5034], ["N", 0.5604, 0.6744, 0.1498], ["O", 0.0094, 0.3583, 0.3094], ["N", 0.3611, 0.574, 0.0852], ["Ge", 0.0903, 0.3952, 0.9137], ["O", 0.4698, 0.757, 0.9478], ["Ge", 0.6627, 0.5592, 0.1823], ["Ge", 0.4072, 0.6274, 0.9577], ["O", 0.1127, 0.573, 0.391], ["Ge", 0.5803, 0.0222, 0.714], ["O", 0.5695, 0.3226, 0.5639], ["Ge", 0.292, 0.4223, 0.8253], ["Ge", 0.5192, 0.226, 0.4582], ["Al", 0.8692, 0.5657, 0.9827], ["Ge", 0.3211, 0.0725, 0.4046], ["O", 0.1878, 0.1724, 0.6225], ["Al", 0.5619, 0.7952, 0.0623], ["O", 0.7962, 0.2149, 0.3198], ["O", 0.5023, 0.655, 0.6519], ["Al", 0.2267, 0.7986, 0.2233], ["Al", 0.8823, 0.2519, 0.9893], ["Al", 0.0601, 0.4918, 0.2785], ["O", 0.2608, 0.5615, 0.6304], ["O", 0.1332, 0.8977, 0.2849], ["Ge", 0.0097, 0.0591, 0.0921], ["Ge", 0.9219, 0.253, 0.255], ["Al", 0.102, 0.1082, 0.7272], ["O", 0.8136, 0.5244, 0.8556], ["O", 0.339, 0.0333, 0.7128], ["N", 0.3663, 0.5617, 0.8284], ["Ge", 0.752, 0.1267, 0.4258], ["O", 0.2101, 0.9021, 0.8988], ["Al", 0.3674, 0.6492, 0.6974], ["N", 0.1819, 0.1326, 0.3835], ["O", 0.8856, 0.3088, 0.1271], ["Al", 0.1855, 0.8356, 0.7644], ["O", 0.6399, 0.388, 0.7423], ["O", 0.8425, 0.9062, 0.9167], ["N", 0.6923, 0.7623, 0.5344], ["Ge", 0.283, 0.4403, 0.1012], ["Ge", 0.7745, 0.894, 0.5511], ["O", 0.5198, 0.933, 0.1151], ["Al", 0.5215, 0.2995, 0.7271], ["Al", 0.3644, 0.916, 0.6186], ["O", 0.966, 0.1341, 0.7018], ["O", 0.5151, 0.1501, 0.6752], ["N", 0.2387, 0.3777, 0.9639], ["O", 0.3754, 0.0737, 0.9993], ["Ge", 0.7689, 0.3889, 0.8168], ["O", 0.1116, 0.947, 0.6906], ["O", 0.0164, 0.5098, 0.9908], ["Al", 0.239, 0.0576, 0.9316], ["Ge", 0.8718, 0.8312, 0.0455], ["O", 0.1267, 0.7031, 0.7848], ["O", 0.0133, 0.5712, 0.6088], ["O", 0.0077, 0.9045, 0.0618], ["O", 0.3805, 0.0658, 0.2659], ["Ge", 0.5157, 0.3135, 0.1698], ["Al", 0.8604, 0.6843, 0.2654], ["O", 0.4897, 0.2578, 0.8736], ["O", 0.3349, 0.73, 0.2847], ["O", 0.7722, 0.2202, 0.547], ["O", 0.7093, 0.9975, 0.6512], ["O", 0.8374, 0.3585, 0.6852], ["Ge", 0.3005, 0.4119, 0.5765], ["O", 0.157, 0.4984, 0.1625], ["Al", 0.9034, 0.2321, 0.619], ["O", 0.988, 0.2991, 0.9026], ["Ge", 0.5983, 0.7605, 0.6517], ["O", 0.1762, 0.149, 0.8442], ["O", 0.9404, 0.6983, 0.0021], ["Ge", 0.7559, 0.6255, 0.4558], ["O", 0.6092, 0.1092, 0.4196], ["O", 0.7974, 0.9804, 0.4338], ["O", 0.6932, 0.8133, 0.0102], ["Ge", 0.0222, 0.6501, 0.4823], ["O", 0.8977, 0.8701, 0.6248], ["Ge", 0.7009, 0.8933, 0.8881], ["O", 0.2894, 0.8874, 0.1175], ["N", 0.5978, 0.0193, 0.8688], ["Al", 0.7081, 0.373, 0.5935], ["N", 0.8912, 0.692, 0.4254], ["Ge", 0.515, 0.1363, 0.9517], ["O", 0.7626, 0.2839, 0.9144], ["O", 0.4827, 0.5464, 0.311], ["N", 0.1455, 0.4428, 0.7789], ["N", 0.9907, 0.104, 0.2383], ["O", 0.3938, 0.4439, 0.4784], ["O", 0.31, 0.7943, 0.6883], ["O", 0.1816, 0.3721, 0.5079], ["Ge", 0.4333, 0.641, 0.214], ["Al", 0.0585, 0.6228, 0.0898], ["Ge", 0.1201, 0.5738, 0.7038], ["Al", 0.3395, 0.1677, 0.6497], ["O", 0.3315, 0.9428, 0.4787], ["Al", 0.4169, 0.4226, 0.3383], ["O", 0.5117, 0.8978, 0.6471], ["N", 0.3608, 0.3344, 0.702], ["Ge", 0.0783, 0.0293, 0.3398], ["O", 0.977, 0.6012, 0.21], ["O", 0.844, 0.8133, 0.1877], ["O", 0.772, 0.5683, 0.0863], ["Ge", 0.3913, 0.9932, 0.1348], ["Al", 0.1561, 0.8788, 0.0368], ["O", 0.5489, 0.182, 0.0917], ["N", 0.3831, 0.1843, 0.495], ["Ge", 0.0267, 0.9006, 0.5727], ["O", 0.1533, 0.7366, 0.1008], ["O", 0.6697, 0.7919, 0.7779]]}, "run_times": ["r²SCAN and HSE06 on the channel's crystal in our DFT code (8 atoms): 8 s on 16 vCPUs (Intel Xeon).", "melt, quench and vibrations of the glass with PET-MAD, 6 runs (119 atoms): 2,184 to 2,567 s each on 4 vCPUs (AMD EPYC).", "r²SCAN relaxation of the glass in our DFT code, 6 runs (119 atoms): 237 to 521 s each on 16 vCPUs (Intel Xeon).", "levels of the glass in our DFT code, once with HSE06 and twice with dielectric-dependent PBE0, 6 runs (119 atoms): 256 to 928 s each on 16 vCPUs (AMD EPYC, Intel Xeon).", "melt and quench of the insulator on the channel with PET-MAD, 10 runs (292 atoms): 1,100 to 2,291 s each on 16 vCPUs (AMD EPYC).", "r²SCAN relaxation of the stack in our DFT code, 10 runs (388 atoms): 215 to 598 s each on 16 vCPUs (AMD EPYC, Intel Xeon)."]}